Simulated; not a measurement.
{"material": "amorphous Al₆₀Zr₂₉Lu₁₁ oxide", "nominal_atomic_percent": {"Al": 22.68, "Lu": 4.16, "O": 62.19, "Zr": 10.96}, "how_its_cells_were_made": "The learned potential PET-MAD-S 1.6 cooled 6 melts of about 100 atoms (starting temperature 3400 to 3900 K) at 76 to 87 K/ps, with its pressure corrected to DFT's, to 45% of their starting temperature, and then to 300 K in a few ps. VASP, in r²SCAN+rVV10 without spin, then relaxed each glass's atoms and volume at 0 K. Springs kept the hot anions from pairing. So fast a quench leaves more disorder than a real glass has, and the composition may really crystallise or unmix.", "cell": "Number 2 of 6. One cell's values scatter about the glass's.", "atoms_in_the_cell": {"Al": 22, "Lu": 4, "O": 61, "Zr": 11}, "structure": {"method": "A learned potential's quench, last relaxed in r²SCAN+rVV10 by our DFT code.", "cubic_cell_side_angstrom": 10.384, "positions_angstrom": {"Al": [[0.17, 4.37, 8.79], [4.85, 5.8, 0.01], [4.52, 1.21, 9.67], [8.74, 8.02, 10.22], [7.18, 6.52, 2.24], [1.87, 9.91, 8.55], [1.19, 3.07, 4.69], [1.48, 7.16, 9.9], [6.75, 1.21, 6.62], [3.92, 8.85, 0.5], [4.73, 7.14, 3.3], [2.01, 8.48, 2.35], [2.16, 5.41, 1.94], [7.69, 5.4, 9.28], [8.87, 9.43, 6.16], [6.21, 8.39, 9.24], [4.66, 9.02, 6.45], [3.07, 5.21, 7.88], [10.18, 7.08, 7.59], [8.62, 4.07, 6.9], [2.68, 3.37, 10.07], [0.83, 0.16, 1.11]], "Lu": [[7.14, 6.68, 5.82], [9.72, 3.25, 1.09], [5.67, 3.71, 8.01], [3.6, 1.57, 6.79]], "O": [[7.25, 5.18, 7.59], [5.43, 0.52, 2.43], [0.14, 1.43, 2.05], [5.15, 10.0, 10.2], [3.16, 5.43, 6.14], [2.55, 10.13, 1.5], [3.12, 5.93, 3.41], [4.55, 5.65, 8.61], [1.22, 7.55, 6.69], [3.01, 9.61, 6.84], [6.3, 4.62, 10.07], [4.8, 3.21, 6.04], [3.46, 2.09, 0.59], [8.84, 7.82, 6.83], [3.76, 8.11, 2.12], [9.13, 4.65, 9.87], [7.69, 8.83, 4.93], [7.35, 1.12, 4.81], [5.06, 3.14, 3.0], [3.3, 4.84, 0.63], [1.98, 8.5, 4.14], [4.77, 8.29, 4.84], [5.39, 0.19, 5.94], [0.96, 3.29, 9.99], [7.46, 2.74, 7.13], [1.63, 5.69, 8.86], [9.91, 10.0, 4.73], [7.67, 9.41, 9.95], [8.02, 10.05, 2.52], [8.16, 0.22, 7.25], [1.65, 6.97, 1.24], [7.5, 7.08, 9.43], [3.25, 3.46, 8.36], [5.54, 5.85, 4.46], [10.24, 7.64, 9.34], [5.78, 8.3, 7.54], [8.08, 6.64, 3.79], [1.56, 1.77, 5.82], [0.57, 0.15, 9.75], [5.01, 7.56, 10.28], [8.56, 7.43, 1.46], [0.47, 10.11, 7.31], [0.62, 4.6, 2.2], [2.54, 8.55, 9.59], [9.89, 2.92, 4.12], [0.29, 9.08, 2.0], [9.97, 2.99, 7.71], [6.25, 8.03, 2.77], [8.33, 4.79, 5.34], [8.63, 1.57, 10.12], [0.86, 4.77, 5.05], [3.16, 0.5, 4.28], [9.83, 5.39, 7.51], [7.82, 2.23, 2.1], [5.61, 5.74, 1.78], [5.93, 2.13, 0.23], [8.06, 4.77, 2.11], [0.11, 6.9, 3.86], [3.01, 0.85, 8.76], [5.42, 1.54, 8.11], [2.64, 3.13, 3.66]], "Zr": [[7.09, 0.58, 0.82], [6.37, 3.65, 1.6], [9.52, 5.09, 3.77], [3.63, 1.5, 2.64], [1.59, 10.06, 5.39], [1.78, 6.59, 5.08], [9.58, 1.15, 8.45], [4.26, 4.34, 4.53], [8.9, 1.28, 3.59], [9.12, 8.36, 3.25], [6.11, 9.77, 3.98]]}}, "density": {"method": "The volume that VASP's r²SCAN+rVV10 gave after the learned potential's quench.", "known_error": "It was 4% from the measured density (root mean square) in 45 oxide glasses and dense films.", "g_per_cm3": 4.85}, "thermal_conductivity": {"method": "Calculated by the harmonic theory of Allen and Feldman, in r²SCAN+rVV10 without spin, by our plane-wave PAW DFT code. That relaxed the cell's atoms again at its volume, to 0.003 eV/Å, and found its force constants by perturbation theory, at 500 eV and Γ. They were interpolated to 4×4×4 wavevectors, with the long-ranged forces of the Born charges. A mode's diffusivity sums its couplings to the others by the heat flux, and we gave that sum's delta function a Gaussian's standard deviation of 1.4 meV, which is four spacings of the lower half of the modes. The modes have Bose–Einstein statistics, and the structure is frozen at every temperature. Anharmonicity, the long free paths of sound waves, any electrons' heat and a film's interfaces are left out.", "known_error": "It usually reads low, and it failed its check on films. For about 55 bulk oxide glasses at room temperature, it gave a median 0.8 of the measured value, and 0.65 to 1.1 for eight in ten. About a quarter of those were measured as diffusivities, which we multiplied by our own heat capacities. For 19 oxide and nitride films the median was 0.8 too, but that range was 0.5 to 1.6, and it predicted the changes between one laboratory's films no better than assuming none. In–Zn and In–Ga–Zn oxides read 0.45 to 0.75, and no oxide of Hf or Zr could be checked. Other temperatures are nearly unchecked, and the cold values can be much lower still, as Si₃N₄'s was at 100 K.", "at_300_k_w_per_m_k": 1.09, "along_x_y_and_z_at_300_k_w_per_m_k": [1.08, 1.17, 1.04], "by_temperature_w_per_m_k": {"100 K": 0.442, "150 K": 0.679, "200 K": 0.861, "250 K": 0.996, "300 K": 1.09, "400 K": 1.22, "500 K": 1.29, "600 K": 1.34}}, "dielectric_response": {"method": "Perturbation theory in r²SCAN+rVV10 by our DFT code, on a shifted 2×2×2 mesh, with the ions' part from the harmonic modes at Γ. One soft mode can dominate that part in a cell.", "known_error": "These weren't themselves checked against measurements. In 356 oxide cells both constants were a median 2% above those of a method in VASP, whose static constant erred by about 25% against measured oxides. That one was 1.6 to 1.8 times too high for five of nine films with much La or Zr, and only 0.4 to 0.6 of the four highest measured constants, those of Nb₂O₅, SrTa₂O₆, LaLuO₃ and a bismuth borate.", "electronic_dielectric_constant": 3.62, "static_dielectric_constant": 14.1, "mean_born_charges_e": {"Al": 2.91, "Lu": 3.67, "O": -2.16, "Zr": 4.82}}, "run_times": ["r²SCAN+rVV10 relaxation, perturbation theory with a field and Allen–Feldman sums in our DFT code (98 atoms): 399 s on 16 vCPUs (AMD EPYC)."]}